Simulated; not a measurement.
{"formula": "CsGdZnTe3", "space_group": "Cmcm", "property": "electronic permittivity and Born charges", "method": {"name": "HSE06 perturbation theory, with the ions held, on the structure from r²SCAN+rVV10, in its magnetic order and averaged over that order's domains", "program": "dft", "known_error": "In our tests of HSE06 on 15 magnetic insulators, beside four in which it gave no value or didn't finish, the electronic permittivity was typically 6% from the measured one, and no crystal's mean error was much over 10%, except in two compounds of Eu, whose values were 20 and 51% too high."}, "notes": ["The indices and the reflectance, at normal incidence, hold well below the gap and above the vibrations, and the polarisability is by Clausius and Mossotti's relation. A single permittivity is a mean over directions, and the single index and the reflectance follow from the mean electronic permittivity. The principal indices are listed lowest first, and the birefringence is their spread.", "Tensors have x along a and y in the plane of a and b, and a Born tensor is that of the atom at its site's listed position, with a row for each direction of the field. An element's sites are numbered in the structure's order.", "The structure's stability wasn't tested in HSE06.", "The values leave out spin–orbit coupling.", "The remaining notes are on the crystal's structure and ground state.", "The gap in r²SCAN+rVV10 is typically 20 to 30% too narrow, by our tests.", "With spin–orbit coupling a gap in r²SCAN+rVV10 is usually too narrow, so it needn't be nearer the real one than the gap without.", "r²SCAN+rVV10 can choose the wrong magnetic order, or give one to a crystal that really has none."], "caution": "Some of these results are doubtful; see the notes after them.", "structure": {"cell": {"a": 4.413, "b": 16.711, "c": 11.714}, "sites": [["Cs", "4c", 0, 0.2563, 0.25], ["Gd", "4a", 0, 0, 0], ["Zn", "4c", 0, 0.5403, 0.25], ["Te", "4c", 0, 0.9419, 0.25], ["Te", "8f", 0, 0.376, 0.5592]], "relaxed_in": "r²SCAN+rVV10", "starting_structure": "a measured one from the Crystallography Open Database"}, "values": {"electronic_permittivity": 5.91, "refractive_index": 2.43, "principal_refractive_indices": [2.17, 2.545, 2.557], "birefringence": 0.387, "reflectance_below_the_gap": 0.174, "electronic_polarisability_Å3_per_formula_unit": 32.0, "electronic_permittivity_tensor": [[6.48, 0, 0], [0, 4.71, 0], [0, 0, 6.54]], "born_charges_e": [{"site": "Cs", "mean": 1.46, "tensor": [[1.13, 0, 0], [0, 1.95, 0], [0, 0, 1.29]]}, {"site": "Gd", "mean": 3.56, "tensor": [[4.42, 0, 0], [0, 1.65, 0.44], [0, 0.52, 4.61]]}, {"site": "Zn", "mean": 1.57, "tensor": [[2.02, 0, 0], [0, 0.77, 0], [0, 0, 1.93]]}, {"site": "Te1", "mean": -2.26, "tensor": [[-2.31, 0, 0], [0, -1.17, 0], [0, 0, -3.3]]}, {"site": "Te2", "mean": -2.16, "tensor": [[-2.63, 0, 0], [0, -1.6, 0.08], [0, 0.14, -2.26]]}]}, "ground_state": {"method": "r²SCAN+rVV10", "program": "dft", "energy_above_hull_meV_per_atom": 0, "magnetic_order": "antiferromagnetic"}, "notes_on_the_results": {"notes": ["Those differ slightly, which adds to the error of any difference between the runs, and can by itself fail a check.", "The field's first k-mesh was too coarse, so HSE06's response is from a finer one.", "The remaining notes are on the crystal's structure and ground state.", "The ground state's band edges weren't searched for again with spin–orbit coupling, so its gap with that may be too wide."]}, "run_times": {"this_property": ["HSE06 single point (24 atoms, 6 k-points, spin-polarised): 73 s on 16 vCPUs (AMD EPYC).", "HSE06 DFPT permittivity and Born charges with their ground state (24 atoms, 6 k-points, spin-polarised): 70 min on 32 vCPUs (AMD EPYC).", "PBEsol single point (24 atoms, 12 k-points, spin-polarised): 33 s on 4 vCPUs (AMD EPYC).", "PBEsol single point (24 atoms, 48 k-points, spin-polarised): 20 s on 16 vCPUs (AMD EPYC).", "PBEsol single point with band energies, 2 runs (24 atoms, 48 k-points, spin-polarised): 38 s (bands at 36 k-points) and 82 s (bands at 87 k-points) on 16 vCPUs (AMD EPYC).", "HSE06 DFPT permittivity and Born charges with their ground state (24 atoms, 20 k-points, further k-points of its own for the field's response, spin-polarised): 77 min on 32 vCPUs (AMD EPYC).", "Together these used 79 vCPU-hours."]}}